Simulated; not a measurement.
{"formula": "CsH2PO4", "space_group": "P2_1/m", "property": "the volume at which its energy is least, and the bulk modulus", "method": {"name": "AFQMC on the volume, starting from the crystal as relaxed in r²SCAN", "program": "Our DFT code; VASP 6.6.1", "by_quantity": ["volume: AFQMC; in a supercell of 16 atoms, carried to the infinite crystal by the RPA"], "in_general": "Auxiliary-field quantum Monte Carlo (AFQMC), without a constraint, in a supercell of up to 168 electrons, carried to the infinite crystal by Hartree–Fock and the random-phase approximation (RPA). It takes three volumes, without vibrations. For twelve simple crystals its volumes lay 0.9% above the measurements in Goldzak et al. (2022) on average, and r²SCAN's 1.2%. Its bulk moduli missed by 2% (at most 8%), and r²SCAN's by 3%. Our DFT code does the random walk, with harder atomic datasets than a ground state's, at their own cutoff. VASP gives Hartree–Fock and the RPA. Our own scripts choose the supercells, extrapolate in the basis and the k-mesh, and add the parts.", "caveats": ["Our DFT code calculated the energy by auxiliary-field quantum Monte Carlo (AFQMC) at 13.13, 14.51 and 16.04 Å³ per atom, in a supercell of 16 atoms at one k-point, with a basis made from PBEsol's orbitals. VASP carried it to the infinite crystal by the random-phase approximation (RPA) on Hartree–Fock orbitals. The cell's shape changes as it does under a slight pressure in r²SCAN. At each volume, r²SCAN relaxed the atoms.", "The errors are judged from the walk's noise, and from our tests on other crystals against measurements and in larger supercells.", "In the real crystal, the H of each of the shortest hydrogen bonds lies in one of two places at random. Here it lies midway between them."]}, "notes": ["Our DFT code calculated the energy by auxiliary-field quantum Monte Carlo (AFQMC) at 13.13, 14.51 and 16.04 Å³ per atom, in a supercell of 16 atoms at one k-point, with a basis made from PBEsol's orbitals. VASP carried it to the infinite crystal by the random-phase approximation (RPA) on Hartree–Fock orbitals. The cell's shape changes as it does under a slight pressure in r²SCAN. At each volume, r²SCAN relaxed the atoms.", "The errors are judged from the walk's noise, and from our tests on other crystals against measurements and in larger supercells. The curve's shape is r²SCAN's: the volume takes only its slope from AFQMC, and the bulk modulus its curvature too."], "values": {"volume_by_AFQMC_in_Å³_per_atom": 14.08, "correction_by_AFQMC_to_the_volume_in_%": -3, "bulk_modulus_by_AFQMC_in_GPa": null}, "structure": {"cell": {"a": 4.916, "b": 6.296, "c": 7.907, "beta": 108.39}, "sites": [["Cs", "2e", 0.4717, 0.25, 0.7341], ["H", "2a", 0, 0, 0], ["H", "2e", 0.676, 0.25, 0.3502], ["P", "2e", 0.028, 0.25, 0.2325], ["O", "2e", 0.3477, 0.25, 0.3191], ["O", "2e", 0.8908, 0.25, 0.3885], ["O", "4f", 0.0851, 0.5486, 0.8792]], "relaxed_in": "r²SCAN", "starting_structure": "a calculated one from the Materials Project"}, "notes_on_the_results": {"notes": ["Volume by AFQMC: 14.08 ± 0.26 Å³ per atom, with the atoms at rest, which is 3.0% smaller than r²SCAN's 14.51.", "Bulk modulus by AFQMC: no value, since its error is over 15%. The three energies give 23 ± 4 GPa, which is too unsure to count as a value.", "From the smallest volume to the largest, AFQMC's energy changes by 11 meV per atom, and r²SCAN's by −2. Of AFQMC's, Hartree–Fock gives −40, the RPA's correlation 40 and the walk 10.", "Found in the same way, and set against r²SCAN's, the volume with Hartree–Fock alone is far over 5% larger, and with the RPA on Hartree–Fock orbitals it is about 1% smaller."], "on_the_method": {"uncertainty_of_the_calculation": {"volume": "0.26 Å³ per atom"}}}, "run_times": {"this_calculation": ["Our DFT code, PBEsol ground state (16 atoms, 12 k-points): 4 s on 4 vCPUs (AMD EPYC).", "Our DFT code, r²SCAN relaxation in a fixed cell, 7 runs (16 atoms, 162 k-points): from 11 s (6 steps) to 29 s (7 steps) on 16 vCPUs, summing to 2.5 min.", "Our DFT code, free-projection AFQMC energy with its PBEsol orbitals, 3 runs (16 atoms, 1 k-point, 80 correlated electrons, 260 orbitals, statistical error of 0.5 meV per atom): 10 to 30 min each on 32 vCPUs, summing to 55 min."]}}